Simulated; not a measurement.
{"formula": "LaMg3Pd2", "space_group": "C2/m", "property": "electric field gradients and quadrupole couplings", "method": {"name": "r²SCAN", "program": "our DFT code", "known_error": "In our tests on 74 crystals, 83 quadrupole couplings of various elements lay typically 10% from the measured ones, and within 25% four times in five, though small ones can be far off."}, "notes": ["The gradients are for atoms at rest. Vzz is the tensor's principal value of largest size. A coupling is the size of eQVzz/h, for the isotope's tabulated quadrupole moment Q (Stone, IAEA, INDC(NDS)-0833, 2021). A site's number counts its element's sites in the structure's order."], "caution": "Some of these results are doubtful; see the notes after them.", "structure": {"cell": {"a": 16.845, "b": 4.212, "c": 8.731, "beta": 121.34}, "sites": [["La", "4i", 0.1396, 0, 0.2027], ["Mg", "4i", 0.0393, 0, 0.7028], ["Mg", "4i", 0.3191, 0, 0.0912], ["Mg", "4i", 0.3879, 0, 0.4899], ["Pd", "4i", 0.2053, 0, 0.7257], ["Pd", "4i", 0.4935, 0, 0.1491]], "relaxed_in": "r²SCAN", "starting_structure": "a calculated one from the Alexandria database"}, "values": {"sites": {"La": {"Vzz_1e21_V_per_m2": 5.39, "asymmetry": 0.6, "Vzz_axis": "at 84° to its shortest bond (to Pd)", "isotope": "139La", "quadrupole_coupling_size_MHz": 26.9, "highest_NQR_line_MHz": 5.54}, "Mg1": {"Vzz_1e21_V_per_m2": 0.88, "asymmetry": 0.18, "isotope": "25Mg", "quadrupole_coupling_size_MHz": 4.24, "highest_NQR_line_MHz": 1.26}, "Mg2": {"Vzz_1e21_V_per_m2": -0.83, "asymmetry": 0.04, "isotope": "25Mg", "quadrupole_coupling_size_MHz": 4.0, "highest_NQR_line_MHz": 1.2}, "Mg3": {"Vzz_1e21_V_per_m2": 2.22, "asymmetry": 0.66, "isotope": "25Mg", "quadrupole_coupling_size_MHz": 10.7, "highest_NQR_line_MHz": 2.99}, "Pd1": {"Vzz_1e21_V_per_m2": -5.68, "asymmetry": 0.85, "isotope": "105Pd", "quadrupole_coupling_size_MHz": 90.7, "highest_NQR_line_MHz": 24.6}, "Pd2": {"Vzz_1e21_V_per_m2": -10.1, "asymmetry": 0.18, "isotope": "105Pd", "quadrupole_coupling_size_MHz": 162, "highest_NQR_line_MHz": 48.2}}}, "ground_state": {"method": "r²SCAN", "program": "our DFT code", "energy_above_hull_meV_per_atom": 61, "magnetic_order": "none"}, "notes_on_the_results": {"notes": ["The gradient at Pd1 and Pd2 is what is left of large parts that cancel. In our repeats of gradients over 0.3 × 10²¹ V/m² that passed our other checks, our DFT code's and VASP's sizes differed by over a quarter at 3 of 36 sites of Pd and 12 of 55 of Pt.", "At Mg1, Mg2, Mg3, Pd1 and Pd2, a coarser mesh of k-points may change the gradient by up to a quarter, or by 0.04 × 10²¹ V/m² where it is small.", "Where the asymmetry is near 1, Vzz's sign and axis say little.", "The remaining notes are on the crystal's structure and ground state.", "Another structure of this formula, one from Alexandria in space group P6/mmm, lies 41 meV per atom below the crystal."]}, "run_times": {"this_property": ["Our DFT code, r²SCAN single point with electric field gradients, 2 runs (12 atoms): 23 s (360 k-points) and 46 s (864 k-points) on 16 vCPUs (Intel Xeon)."]}}